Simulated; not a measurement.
{"formula": "PrNi2Sb2", "space_group": "I4/mmm", "property": "Mössbauer parameters", "of": {"nucleus": "121Sb"}, "method": {"name": "r²SCAN", "program": "our DFT code", "known_error": "In our tests its isomer shifts missed 16 measured ones by 0.5 mm/s on average, and its quadrupole couplings missed 83 measured ones of various elements, three of them Sb's, by 10% in the median."}, "notes": ["The parameters are for atoms at rest. Velocities are for the γ ray of 37.13 keV. The coupling is eQVzz, for the ground level's tabulated quadrupole moment Q of −543 mb (Stone, IAEA, INDC(NDS)-0833, 2021).", "The isomer shift is against InSb, from the density at the nucleus by a straight line that is fitted to the measured shifts of 16 sites. In our tests that line put InSb itself at +0.47 mm/s, and not at zero. How well it ranks similar crystals hasn't been tested. Any hyperfine field from the 4f moments of Pr is left out.", "Spin–orbit coupling is left out, which can move the gradients at and beside Sb. In our tests it moved some heavy elements' by next to nothing, and Bi's in Bi₂Se₃ by over half.", "The remaining notes are on the crystal's structure and ground state.", "A real form can lie above another if it is made at high pressure or temperature. DFT can also misrank two forms, as r²SCAN puts rutile above anatase, and hcp Co above bcc.", "Pr is calculated as trivalent, with its 4f electrons held in the core, so their moment and levels are left out. Its PAW file is pslibrary's, regenerated with an added f projector that was set by agreement with VASP.", "The ground state's values with spin–orbit coupling are our DFT code's without it, plus the changes that VASP finds in r²SCAN, since our DFT code can't add it with our PAW files that hold 4f electrons in the core."], "caution": "The crystal's structure or ground state is in some doubt; see the notes after the results.", "values": {"sites": {"Sb": {"isomer_shift_mm_per_s": 1.73, "quadrupole_coupling_mm_per_s": -9.17, "Vzz_1e21_V_per_m2": 20.9, "asymmetry": 0, "Vzz_axis": "along c"}}}, "structure": {"cell": {"a": 4.362, "c": 10.641}, "sites": [["Pr", "2a", 0, 0, 0], ["Ni", "4d", 0, 0.5, 0.25], ["Sb", "4e", 0, 0, 0.3627]], "relaxed_in": "r²SCAN", "starting_structure": "a calculated one from the Materials Project"}, "ground_state": {"method": "r²SCAN", "program": "our DFT code", "energy_above_hull_meV_per_atom": 40, "magnetic_order_without_4f_moments": "none"}, "notes_on_the_results": {"notes": ["By Löwdin's projections, Sb's valence shell holds 1.57 s and 3.69 p electrons, of which the p orbital along the axis of Vzz holds 1.09 electrons, and the two across it 1.30 each on average. These counts move charge from anions to cations, so they compare only between sites with like neighbours, and to about 0.03 electron. In our tests such counts followed large changes of a gradient, but not always those of about 10%. In a few test crystals an s electron was worth about −19 mm/s of shift, and a p electron +1.", "The remaining notes are on the crystal's structure and ground state.", "The crystal lies 40 meV per atom above another structure of this formula, one from the Materials Project in space group P4/nmm."]}, "run_times": {"this_property": ["Our DFT code, r²SCAN single point with electric field gradients, 2 runs (5 atoms): 20 s (1,944 k-points) and 35 s (4,000 k-points) on 4 vCPUs (AMD EPYC).", "Our DFT code, r²SCAN single point (5 atoms, 864 k-points): 14 s on 4 vCPUs (AMD EPYC).", "Together these used 4.6 vCPU-minutes."]}}